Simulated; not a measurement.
{"formula": "BaNi2S3", "space_group": "P4_12_12", "property": "relaxed structure and formation energy", "method": {"name": "r²SCAN", "program": "dft", "known_error": "On compounds other than oxides and halides in our tests, it missed measured formation enthalpies by 0.06 eV per atom and volumes by 1.6% on average. Its competing phases and elements may have used any of our builds. Put on one zero, their energies agreed within 0.13 meV per atom in nine of ten, but about one magnetic run in fifty ended in another state."}, "notes": ["A learned potential took the relaxation's first steps, and DFT finished it. No distortion of lower symmetry was looked for, except any that an order of spins or orbitals brings, so the crystal may be unstable against one.", "The hull is built from a list of measured and predicted phases of these elements, in the same method. Most of those were relaxed by a learned potential and then loosely by DFT, which in a few left the potential's cell as it was.", "In our tests the cohesive energies of 22 transition metals missed by 0.4 eV per atom on average, and a compound carries its elements' errors in proportion.", "A label such as S1 counts that element's sites, in the structure's order.", "The formation energy is relative to bcc Ba, ferromagnetic fcc Ni and orthorhombic S₈.", "Our list of phases has no other structure of this formula, so none was compared."], "caution": "Some of these results are doubtful; see the notes after them.", "structure": {"cell": {"a": 6.503, "c": 11.927}, "sites": [["Ba", "4a", 0.1742, 0.1742, 0], ["Ni", "8b", 0.0096, 0.2522, 0.3749], ["S", "4a", 0.7407, 0.7407, 0], ["S", "8b", 0.1697, 0.2586, 0.7396]], "relaxed_in": "r²SCAN", "before_relaxation": {"source": "a guess, made by putting other elements into another crystal's structure, and relaxing or resizing it with learned potentials", "space_group": "P4_12_12", "cell": {"a": 6.521, "c": 11.911}, "sites": [["Ba", "4a", 0.182, 0.182, 0], ["Ni", "8b", 0.0126, 0.2526, 0.3745], ["S", "4a", 0.738, 0.738, 0], ["S", "8b", 0.1813, 0.2623, 0.7416]]}}, "values": {"formation_energy_eV_per_atom": -1.097, "energy_above_hull_meV_per_atom": 36, "cohesive_energy_eV_per_atom": 4.46, "band_gap_eV": 0.52, "gap_is_direct": false, "least_direct_gap_eV": 0.74, "density_g_per_cm3": 4.62, "volume_Å3_per_atom": 21.01, "magnetic_order": "none", "dimensions_of_bonding": 3, "is_polar": false, "nearest_neighbours_Å": {"Ni–S": 2.19, "Ba–S": 3.15}, "neighbours": {"Ba": "6 S (2 at 3.15, 2 at 3.25 and 2 at 3.31 Å) [BaS₆ octahedron, angles 75 to 105°; 3 more S at 3.99 to 4.04 Å]", "Ni": "4 S (2 at 2.19 and 2 at 2.21 Å) [NiS₄ square, angles 83 to 97°]", "S1": "4 Ni at 2.21 Å", "S2": "2 Ni at 2.19 Å (96° apart) and 3 Ba (1 at 3.15, 1 at 3.25 and 1 at 3.31 Å)"}, "shortest_distances_of_other_pairs_Å": {"Ni–Ni": 3.25, "Ba–Ni": 3.37}, "lowest_mixture_of_other_formulas": [{"formula": "NiS", "space_group": "P6_3/mmc", "share_of_atoms": 0.667, "formation_energy_eV_per_atom": -0.486}, {"formula": "BaS", "space_group": "Fm-3m", "share_of_atoms": 0.333, "formation_energy_eV_per_atom": -2.428, "structure_is_from": "the Materials Project"}], "energy_above_that_mixture_meV_per_atom": 36}, "notes_on_the_results": {"notes": ["With a gap as narrow as this crystal's, r²SCAN can put the wrong valley lowest, as it does in Ge.", "Through its 6 S, Ba shares edges with 4 Ba, and corners with 4 Ba (Ba–S–Ba 164°) and 12 Ni. Through its 4 S, Ni shares edges with 2 Ni, and corners with 6 Ba and 4 Ni (Ni–S–Ni 115 to 120°).", "The relaxed crystal is itself among the listed phases, one built by analogy with a form of BaPt₂S₃.", "No lower state came from starting with parallel spins.", "The band gap is indirect, from Γ to a point near k = (0.31, 0.31, 0). The least direct gap lies at Γ. Here k is in the reciprocal axes of the conventional cell.", "At its size, the gap in r²SCAN is typically 20 to 40% too narrow, by our tests, and can be under half the real one."]}, "run_times": {"relaxation_and_ground_state": ["The learned potential PET-OMat, first guess at the structure, which DFT may not use (24 atoms): 14 s on 4 vCPUs (AMD EPYC).", "r²SCAN single point, 4 runs (24 atoms): from 13 s (36 k-points, light settings) to 37 s (36 k-points, spin-polarised, light settings) on 4 vCPUs (AMD EPYC), summing to 1.7 min.", "r²SCAN single point (24 atoms, 128 k-points): 13 s on 16 vCPUs (AMD EPYC).", "r²SCAN relaxation (24 atoms, 75 k-points, 6 steps): 23 s on 16 vCPUs (AMD EPYC).", "r²SCAN single point with band energies, 2 runs (24 atoms, 72 k-points): 18 s (bands at 17 k-points) and 23 s (bands at 46 k-points) on 16 vCPUs (AMD EPYC).", "Together these used 28 vCPU-minutes."]}}